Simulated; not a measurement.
{"material": "W(110) on C-ended Ti₃AlC(111) (antiperovskite structure)", "family": "metal films on conducting carbides and nitrides", "design": {"metal": "W(110)", "substrate": "Ti3AlC(111):C"}, "interface": "W(110) on C-ended Ti₃AlC(111) (antiperovskite structure)", "metal_structure": "bcc", "model": "A clean film on a clean face, at 0 K. It is strained to a common cell with at least six of its atoms to a layer, and never to a smaller one or a multiple of that, even where the two lattices match, so it usually meets the face at many different sites. The work of adhesion is the work to part them, or twice the metal's surface energy if that is less. The contact angle follows from it by the Young–Dupré equation.", "method": "r²SCAN+rVV10 with PAW at 450 eV, in the DFT code. The learned potential PET-MAD searched for the face's reconstruction and the film's placing, and DFT relaxed the lowest that it found, with the ceramic's lower half held and the film's outer layers rigid. There is no dipole correction. Each material's crystal and surface energy, and an insulator's band edges, were calculated once beforehand, and aren't among this design's timed runs.", "check_against_measurements": {"summary": "The work of adhesion was compared with published wetting, mostly read at second hand (Samsonov 1980, Xiao 1996, Nicholas 1998, Frage 2002, and others). Nearly all is of liquid drops, whose works were divided by 0.78, the median ratio of the liquids' measured tensions to the calculated surface energies. Only six pairs on these crystals were scored, too few for a verdict. Changes between Ag, Cu, Co and Ni on TiN were 0.89 J/m² off, against 1.68 for predicting none. The one change of substrate was 2.7 J/m² off, against a single doubtful angle for Co on ZrN, so the least change is supported only for a change of metal. On TiN and TiC, Ag, Cu, Co and Sn came out 0.5 to 1.2 J/m² too high. Pairs that reacted in the laboratory or were disputed were left out, though some are allowed here, such as Co on TiC. The angle was not scored, and the height is unchecked. Those six are all on the rock salt structure. Two that were found later, Cu on Mo₂C and Ag on Ti₂SnC, were missed by 0.1 and 0.2 J/m². The second was calculated to wet fully, so its value is just twice silver's surface energy. The other structures are unchecked, as are films of Sb, Bi and compounds.", "properties": {"work of adhesion": {"bar": "missed, with an error in a change of 1.30 J/m² where at most 0.45 was allowed, on 4 independent changes where 8 were needed", "least_change_taken_as_resolved": "1.5 J/m²"}}}, "known_limit": "The work to part is the strained film's, while the metal's surface energy is the unstrained one. The contact angle, the cap on the work of adhesion and any interface energy therefore mix the two, and may be biased where the strain changes the film's area by over 5%, as it does in this cell. The size of that bias wasn't calculated.", "warnings": ["This face's ending names its highest atoms, or an ionic crystal's highest cation, which needn't make up its whole outer plane."], "caution": "Some of these results are doubtful; see the notes after them.", "work_of_adhesion_J_per_m2": 5.66, "work_to_part_J_per_m2": 5.66, "work_to_part_before_sides_relax_J_per_m2": 6.44, "work_to_part_by_PET_MAD_J_per_m2": 5.22, "given_back_as_sides_relax_J_per_m2": {"film": 0.22, "ceramic": 0.56}, "contact_angle_degrees": 63, "metal_surface_energy_J_per_m2": 3.91, "ceramic_surface_energy_mean_of_both_faces_J_per_m2": 2.89, "first_layer_above_highest_ceramic_atom_angstrom": 1.24, "first_layer_to_nearest_ceramic_atom": {"W–Ti": {"least_angstrom": 2.7, "mean_angstrom": 2.89, "film_atoms": 18, "film_atoms_near_the_least": 17, "near_means_within_angstrom": 0.35}, "W–Al": {"least_angstrom": 2.72, "mean_angstrom": 3.21, "film_atoms": 18, "film_atoms_near_the_least": 9, "near_means_within_angstrom": 0.35}, "W–C": {"least_angstrom": 1.97, "mean_angstrom": 2.51, "film_atoms": 18, "film_atoms_near_the_least": 11, "near_means_within_angstrom": 0.35}}, "in_the_top_angstrom_of_a_cell_of_the_bare_face": "1 C and 3 Ti", "area_angstrom2": 119.9, "film_principal_strains": [-0.0097, -0.0479], "angle_as_laid_between_film_shortest_in_plane_bond_and_face_shortest_repeat_degrees": 0.0, "k_mesh": [3, 2, 1], "crystals": ["Ti₃AlC is indexed in Pm-3m, with a = 4.160 Å, as DFT relaxed it. It started from the Materials Project's entry mp-3271, which PET-MAD relaxed first."], "structure_relaxed_by_PET_MAD": {"cell_angstrom": [[8.826, 5.095, 0.0], [-5.884, 10.191, 0.0], [0.0, 0.0, 27.624]], "elements": ["Ti", "Ti", "Ti", "Ti", "Ti", "Ti", "Ti", "Ti", "Ti", "Ti", "Ti", "Ti", "Al", "Al", "Al", "Al", "C", "C", "C", "C", "Ti", "Ti", "Ti", "Ti", "Ti", "Ti", "Ti", "Ti", "Ti", "Ti", "Ti", "Ti", "Al", "Al", "Al", "Al", "C", "C", "C", "C", "Ti", "Ti", "Ti", "Ti", "Ti", "Ti", "Ti", "Ti", "Ti", "Ti", "Ti", "Ti", "Al", "Al", "Al", "Al", "C", "C", "C", "C", "Ti", "Ti", "Ti", "Ti", "Ti", "Ti", "Ti", "Ti", "Ti", "Ti", "Ti", "Ti", "Al", "Al", "Al", "Al", "C", "C", "C", "C", "W", "W", "W", "W", "W", "W", "W", "W", "W", "W", "W", "W", "W", "W", "W", "W", "W", "W", "W", "W", "W", "W", "W", "W", "W", "W", "W", "W", "W", "W", "W", "W", "W", "W", "W", "W", "W", "W", "W", "W", "W", "W", "W", "W", "W", "W", "W", "W", "W", "W", "W", "W", "W", "W", "W", "W", "W", "W", "W", "W", "W", "W", "W", "W", "W", "W", "W", "W", "W", "W", "W", "W"], "positions_angstrom": [[4.427, 9.35, 5.651], [-1.457, 9.35, 5.651], [7.369, 4.254, 5.651], [1.485, 4.254, 5.651], [2.94, 6.775, 5.652], [-2.943, 6.775, 5.652], [-0.001, 11.871, 5.652], [-0.001, 1.68, 5.652], [1.454, 9.35, 5.651], [-4.43, 9.35, 5.651], [4.396, 4.254, 5.651], [-1.488, 4.254, 5.651], [-0.001, 6.793, 5.5], [2.941, 11.889, 5.5], [2.941, 1.698, 5.5], [5.883, 6.793, 5.5], [2.941, 8.492, 6.771], [-2.942, 8.492, 6.771], [5.883, 3.397, 6.771], [-0.001, 3.397, 6.771], [1.474, 7.644, 7.993], [-4.41, 7.644, 7.993], [-1.468, 12.74, 7.993], [-1.468, 2.549, 7.993], [0.0, 5.093, 7.992], [2.942, 10.188, 7.992], [-2.941, 10.188, 7.992], [5.884, 5.093, 7.992], [-1.473, 7.644, 7.992], [1.469, 12.74, 7.992], [1.469, 2.549, 7.992], [4.411, 7.644, 7.992], [5.884, 10.19, 7.977], [-0.0, 10.19, 7.977], [2.942, 15.285, 7.977], [2.942, 5.095, 7.977], [-0.0, 6.794, 9.193], [2.942, 11.889, 9.193], [2.942, 1.698, 9.193], [5.884, 6.794, 9.193], [-1.454, 5.902, 10.484], [1.457, 11.053, 10.367], [1.456, 0.948, 10.384], [4.419, 6.006, 10.41], [-0.058, 8.496, 10.343], [2.96, 13.608, 10.372], [3.0, 3.447, 10.297], [5.869, 8.481, 10.396], [1.482, 5.969, 10.39], [4.405, 11.022, 10.432], [-1.516, 11.085, 10.427], [7.317, 5.972, 10.459], [2.92, 8.486, 10.376], [-2.943, 8.474, 10.367], [5.924, 3.412, 10.378], [-0.02, 3.399, 10.371], [5.821, 10.092, 11.68], [-0.073, 10.215, 11.541], [8.868, 5.168, 11.573], [3.003, 5.105, 11.576], [4.299, 9.189, 12.92], [-1.382, 9.235, 12.86], [7.592, 4.177, 12.807], [1.542, 4.132, 12.564], [2.771, 6.649, 12.961], [-2.946, 6.64, 12.94], [0.176, 11.813, 12.877], [0.095, 1.678, 12.967], [1.361, 9.297, 12.609], [-4.315, 9.402, 12.661], [4.515, 4.195, 12.746], [-1.621, 4.012, 12.926], [-0.097, 6.627, 12.904], [3.013, 11.82, 12.872], [3.087, 1.698, 12.828], [5.811, 6.667, 12.832], [2.49, 8.511, 13.938], [-3.052, 8.532, 13.918], [0.192, 13.652, 13.937], [0.285, 3.768, 14.048], [3.663, 23.122, 15.166], [4.387, 20.553, 15.25], [5.068, 17.979, 15.178], [5.925, 15.395, 15.193], [1.062, 23.02, 15.366], [1.801, 20.517, 15.286], [2.493, 17.909, 15.53], [3.28, 15.404, 15.311], [-1.664, 23.081, 15.2], [-0.81, 20.536, 15.289], [-0.02, 17.974, 15.294], [0.702, 15.372, 15.21], [1.588, 12.806, 15.274], [-3.459, 20.49, 15.169], [-2.521, 17.922, 15.527], [6.94, 20.527, 15.287], [7.699, 17.92, 15.294], [2.691, 25.616, 15.271], [4.465, 24.328, 17.583], [5.258, 21.756, 17.641], [6.064, 19.203, 17.575], [6.869, 16.662, 17.594], [1.85, 24.328, 17.577], [2.67, 21.773, 17.592], [3.474, 19.224, 17.636], [4.279, 16.652, 17.602], [5.099, 14.125, 17.568], [0.04, 21.778, 17.587], [0.856, 19.23, 17.632], [1.635, 16.632, 17.671], [2.473, 14.105, 17.57], [-2.578, 21.774, 17.581], [-1.733, 19.258, 17.637], [-0.934, 16.647, 17.634], [-0.152, 14.107, 17.58], [0.683, 11.568, 17.562], [3.547, 23.039, 19.888], [4.364, 20.492, 19.888], [5.181, 17.944, 19.888], [5.999, 15.396, 19.888], [0.932, 23.039, 19.888], [1.749, 20.492, 19.888], [2.566, 17.944, 19.888], [3.384, 15.396, 19.888], [-1.683, 23.039, 19.888], [-0.866, 20.492, 19.888], [-0.049, 17.944, 19.888], [0.769, 15.396, 19.888], [1.586, 12.849, 19.888], [-3.481, 20.492, 19.888], [-2.664, 17.944, 19.888], [6.979, 20.492, 19.888], [7.796, 17.944, 19.888], [2.73, 25.587, 19.888], [4.446, 24.313, 22.124], [5.263, 21.766, 22.124], [6.08, 19.218, 22.124], [6.898, 16.67, 22.124], [1.831, 24.313, 22.124], [2.648, 21.766, 22.124], [3.465, 19.218, 22.124], [4.282, 16.67, 22.124], [5.1, 14.122, 22.124], [0.033, 21.766, 22.124], [0.85, 19.218, 22.124], [1.668, 16.67, 22.124], [2.485, 14.122, 22.124], [-2.582, 21.766, 22.124], [-1.765, 19.218, 22.124], [-0.947, 16.67, 22.124], [-0.13, 14.122, 22.124], [0.687, 11.575, 22.124]]}, "structure_relaxed_by_DFT": {"cell_angstrom": [[8.826, 5.095, 0.0], [-5.884, 10.191, 0.0], [0.0, 0.0, 27.624]], "elements": ["Ti", "Ti", "Ti", "Ti", "Ti", "Ti", "Ti", "Ti", "Ti", "Ti", "Ti", "Ti", "Al", "Al", "Al", "Al", "C", "C", "C", "C", "Ti", "Ti", "Ti", "Ti", "Ti", "Ti", "Ti", "Ti", "Ti", "Ti", "Ti", "Ti", "Al", "Al", "Al", "Al", "C", "C", "C", "C", "Ti", "Ti", "Ti", "Ti", "Ti", "Ti", "Ti", "Ti", "Ti", "Ti", "Ti", "Ti", "Al", "Al", "Al", "Al", "C", "C", "C", "C", "Ti", "Ti", "Ti", "Ti", "Ti", "Ti", "Ti", "Ti", "Ti", "Ti", "Ti", "Ti", "Al", "Al", "Al", "Al", "C", "C", "C", "C", "W", "W", "W", "W", "W", "W", "W", "W", "W", "W", "W", "W", "W", "W", "W", "W", "W", "W", "W", "W", "W", "W", "W", "W", "W", "W", "W", "W", "W", "W", "W", "W", "W", "W", "W", "W", "W", "W", "W", "W", "W", "W", "W", "W", "W", "W", "W", "W", "W", "W", "W", "W", "W", "W", "W", "W", "W", "W", "W", "W", "W", "W", "W", "W", "W", "W", "W", "W", "W", "W", "W", "W"], "positions_angstrom": [[4.427, 9.35, 5.651], [-1.457, 9.35, 5.651], [7.369, 4.254, 5.651], [1.485, 4.254, 5.651], [2.94, 6.775, 5.652], [-2.943, 6.775, 5.652], [-0.001, 11.871, 5.652], [-0.001, 1.68, 5.652], [1.454, 9.35, 5.651], [-4.43, 9.35, 5.651], [4.396, 4.254, 5.651], [-1.488, 4.254, 5.651], [-0.001, 6.793, 5.5], [2.941, 11.889, 5.5], [2.941, 1.698, 5.5], [5.883, 6.793, 5.5], [2.941, 8.492, 6.771], [-2.942, 8.492, 6.771], [5.883, 3.397, 6.771], [-0.001, 3.397, 6.771], [1.474, 7.644, 7.993], [-4.41, 7.644, 7.993], [-1.468, 12.74, 7.993], [-1.468, 2.549, 7.993], [0.0, 5.093, 7.992], [2.942, 10.188, 7.992], [-2.941, 10.188, 7.992], [5.884, 5.093, 7.992], [-1.473, 7.644, 7.992], [1.469, 12.74, 7.992], [1.469, 2.549, 7.992], [4.411, 7.644, 7.992], [5.884, 10.19, 7.977], [0.0, 10.19, 7.977], [2.942, 15.285, 7.977], [2.942, 5.095, 7.977], [0.0, 6.794, 9.193], [2.942, 11.889, 9.193], [2.942, 1.698, 9.193], [5.884, 6.794, 9.193], [-1.471, 5.908, 10.475], [1.451, 11.055, 10.382], [1.45, 0.967, 10.4], [4.416, 5.998, 10.421], [-0.049, 8.496, 10.37], [2.959, 13.613, 10.393], [2.991, 3.466, 10.294], [5.864, 8.484, 10.411], [1.493, 5.976, 10.388], [4.404, 11.022, 10.443], [-1.522, 11.075, 10.429], [7.33, 5.964, 10.438], [2.926, 8.489, 10.387], [-2.946, 8.466, 10.384], [5.908, 3.404, 10.387], [-0.033, 3.403, 10.361], [5.814, 10.11, 11.67], [-0.085, 10.229, 11.542], [8.863, 5.179, 11.571], [3.006, 5.114, 11.583], [4.301, 9.188, 12.915], [-1.385, 9.256, 12.879], [7.577, 4.183, 12.812], [1.513, 4.113, 12.535], [2.792, 6.644, 12.97], [-2.938, 6.653, 12.943], [0.156, 11.825, 12.886], [-0.019, 1.684, 12.974], [1.361, 9.32, 12.629], [-4.322, 9.416, 12.69], [4.461, 4.176, 12.778], [-1.633, 4.044, 12.94], [-0.081, 6.643, 12.865], [2.999, 11.828, 12.86], [3.053, 1.695, 12.795], [5.805, 6.664, 12.812], [2.477, 8.519, 13.949], [-3.06, 8.543, 13.94], [0.177, 13.681, 13.959], [0.287, 3.792, 14.048], [3.658, 23.125, 15.173], [4.392, 20.561, 15.25], [5.094, 17.98, 15.186], [5.952, 15.408, 15.214], [1.049, 23.026, 15.397], [1.803, 20.541, 15.297], [2.516, 17.922, 15.522], [3.296, 15.401, 15.297], [-1.672, 23.081, 15.226], [-0.817, 20.54, 15.286], [-0.003, 17.986, 15.285], [0.728, 15.417, 15.217], [1.584, 12.827, 15.318], [-3.464, 20.505, 15.184], [-2.507, 17.914, 15.509], [6.956, 20.521, 15.3], [7.719, 17.928, 15.331], [2.701, 25.617, 15.271], [4.468, 24.329, 17.557], [5.26, 21.77, 17.61], [6.072, 19.216, 17.565], [6.877, 16.661, 17.583], [1.852, 24.331, 17.558], [2.676, 21.775, 17.579], [3.48, 19.229, 17.614], [4.281, 16.66, 17.585], [5.102, 14.127, 17.554], [0.04, 21.782, 17.572], [0.861, 19.242, 17.604], [1.648, 16.638, 17.645], [2.478, 14.119, 17.557], [-2.574, 21.775, 17.571], [-1.736, 19.257, 17.604], [-0.926, 16.655, 17.616], [-0.139, 14.111, 17.583], [0.686, 11.574, 17.556], [3.554, 23.042, 19.876], [4.371, 20.494, 19.876], [5.188, 17.947, 19.876], [6.005, 15.399, 19.876], [0.939, 23.042, 19.876], [1.756, 20.494, 19.876], [2.573, 17.947, 19.876], [3.39, 15.399, 19.876], [-1.676, 23.042, 19.876], [-0.859, 20.494, 19.876], [-0.042, 17.947, 19.876], [0.775, 15.399, 19.876], [1.592, 12.851, 19.876], [-3.474, 20.494, 19.876], [-2.657, 17.947, 19.876], [6.986, 20.494, 19.876], [7.803, 17.947, 19.876], [2.736, 25.59, 19.876], [4.452, 24.316, 22.111], [5.27, 21.768, 22.111], [6.087, 19.22, 22.111], [6.904, 16.673, 22.111], [1.838, 24.316, 22.111], [2.655, 21.768, 22.111], [3.472, 19.22, 22.111], [4.289, 16.673, 22.111], [5.106, 14.125, 22.111], [0.04, 21.768, 22.111], [0.857, 19.22, 22.111], [1.674, 16.673, 22.111], [2.491, 14.125, 22.111], [-2.575, 21.768, 22.111], [-1.758, 19.22, 22.111], [-0.941, 16.673, 22.111], [-0.124, 14.125, 22.111], [0.693, 11.577, 22.111]]}, "notes_on_the_results": {"warnings": ["The ceramic's top, from which the height is taken, is at its highest C, and 0.24 Å above the bare face's. Of the atoms in its outer 1 Å, 4 of 4 C have risen by 0.13 to 0.24 Å, 2 of 12 Ti have risen by 0.11 Å, 2 of 3 Al have risen by 0.14 Å and 3 of 12 Ti have sunk by 0.17 to 0.33 Å. The rest have kept their heights within 0.1 Å."]}, "run_times": ["search of a film's placings with PET-MAD (152 atoms): 107 s on 16 vCPUs (Intel Xeon).", "r²SCAN+rVV10 relaxation of a slab, 5 runs (72 to 152 atoms): 41 to 537 s each on 16 vCPUs (AMD EPYC, Intel Xeon)."]}